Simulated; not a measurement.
{"formula": "Ba3CaSi2", "space_group": "Ibam", "property": "point defect", "of": {"defect": "La on Ba's site", "site": ["Ba", "4a", 0, 0, 0.25]}, "method": {"name": "HSE06 supercell at one k-point, with the atoms held where r²SCAN left them after a search in PBEsol, and corrected for its size", "program": "VASP 6.6.1, with our DFT code for the band gap and the permittivities, and pydefect 0.10.1 for the correction"}, "notes": ["Only the nearest neighbours are listed, so longer bonds may be left out.", "A shallow level's depth isn't the hybrid's own, since the model takes its mass and permittivity from the study in r²SCAN."], "caution": "Some of these results are doubtful; see the notes after them.", "structure": {"cell": {"a": 7.693, "b": 16.066, "c": 7.276}, "sites": [["Ba", "4a", 0, 0, 0.25], ["Ba", "8j", 0.204, 0.313, 0], ["Ca", "4b", 0.5, 0, 0.25], ["Si", "8j", 0.2225, 0.6131, 0]], "relaxed_in": "r²SCAN", "starting_structure": "a calculated one from the Alexandria database"}, "values": {"host_band_gap_eV": 0.34, "stable_charges": [1, 0], "further_charges_may_be_stable": true, "transition_levels": [{"charges": "+1/0", "above_valence_band_eV": 0.34, "below_conduction_band_eV": 0.0, "kind": "shallow donor"}]}, "ground_state": {"method": "r²SCAN", "program": "our DFT code", "energy_above_hull_meV_per_atom": 44, "magnetic_order": "none"}, "notes_on_the_results": {"notes": ["Charges from +1 to −1 were calculated, in a supercell of 48 atoms whose images lie 10.6 Å apart. There, at one mean-value k-point, away from Γ, VASP relaxed ten defect structures with PBEsol, and then, with r²SCAN, the best at each charge that the defect held. A relaxation stops, often at its first step in the second functional, once it is predicted to gain under 4 meV more in the first or 8 meV in the second, and that gain is counted. One that runs out of steps may have up to 50 meV left. The size correction (after Kumagai and Oba) uses a static permittivity of 21 to 63 by axis, from our DFT code's perturbation theory with r²SCAN. That functional gives this crystal a direct gap of only 0.15 eV, so the permittivity is a rough one, from a coarse k-mesh that avoids the points of high symmetry. Of two sites it is on the one that is lowest at a charge of +1, by 0.58 eV in PBEsol. Its other charges were started only there, and on another site its levels may differ.", "VASP then ran HSE06 on two of the defect's structures and on the perfect cell, with the atoms held. Those are the states that were stable in r²SCAN or might become so, with any other spin that lay lowest in PBEsol but that neither of the two could hold, and the hybrid hasn't tested any other charge. The valence-band top is the perfect cell's highest level, moved by r²SCAN's step from its k-point to the true top, and the gap of 0.3 eV is HSE06's by our DFT code.", "As the Fermi level rises through the gap, the defect's charge goes from +1 to 0. (+1/0) is shallow: no deeper state of its electron was found, and a hydrogen-like model with a calculated band mass of 0.19 free-electron masses binds it by under 0.01 eV. No negative state was found to be stable in the gap.", "Counting from the valence-band top, the study from r²SCAN's energies, in the same gap, has (+1/0) shallow, under 0.01 eV from the conduction-band bottom by a hydrogen-like model.", "At a charge of +1, it has 4 Si at 3.12 Å, 2 Ba at 3.70 Å and 2 Ca at 3.84 Å, where Ba had 4 Si at 3.34 Å, 2 Ba at 3.64 Å and 2 Ca at 3.85 Å.", "Where La has a partly filled d or f shell, its levels are less sure, since its structures and spins come from semilocal functionals, and a hybrid too can misplace such a shell. At a charge of −1 the extra electrons spread widely from each of the search's usual starting structures that settled in PBEsol, whose conduction band lies too low. So three distorted starting structures were relaxed again at a k-point where that band lies 0.16 eV higher. None gave a settled structure with those electrons localised in the gap. A DX centre isn't ruled out.", "The remaining notes are on the crystal's structure and ground state.", "In r²SCAN, a gap as narrow as this crystal's is often half the real one, or less."], "on_the_method": {"known_error": "Twenty donors' levels were 0.13 eV from measured ones on average, but the eight deeper than 0.1 eV were 0.3 off and the worst 1.2."}}, "run_times": {"this_property": ["Our DFT code, r²SCAN single point, 2 runs (12 atoms): 5 s (24 k-points) and 9 s (96 k-points) on 4 vCPUs (AMD EPYC).", "Our DFT code, HSE06 single point with band energies, 3 runs (12 atoms, 32 k-points): from 2.4 min to 3.3 min (both of those: bands at 4 k-points) on 16 vCPUs, summing to 8.3 min.", "Our DFT code, r²SCAN single point with band energies (12 atoms, 48 k-points, bands at 4 k-points): 17 s on 4 vCPUs (Intel Xeon).", "Our DFT code, r²SCAN DFPT permittivity and Born charges with their ground state (12 atoms, 16 k-points): 2.3 min on 16 vCPUs (AMD EPYC).", "Our DFT code, r²SCAN DFPT Γ-point phonons with their ground state (12 atoms, 16 k-points): 9.3 min on 16 vCPUs (Intel Xeon).", "pydefect, finite-size charge corrections, 16 runs: 2 to 6 s each on 4 vCPUs (AMD EPYC), summing to 48 s.", "Its runs, timed or not, include those on the perfect crystal, and the semilocal search for the defect's structures."]}}